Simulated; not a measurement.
{"formula": "Cu5Zn3", "space_group": "P4/mmm", "property": "plasma frequency and Fermi velocity", "method": {"name": "r²SCAN", "program": "The DFT code and BoltzTraP2 26.3.1", "known_error": "In our tests on 28 metals, its plasma frequencies missed the measured ones by 13% in the median and were mostly too high, most of all in the magnets Fe and FeSn, at 1.7 and 2.6 times the measured."}, "notes": ["BoltzTraP2 interpolated the bands from 3366 irreducible k-points. The sums over the Fermi surface are at 300 K, without spin–orbit coupling. The plasma frequency is Drude's, unscreened. All electrons are taken to have one mean free path λ, which isn't calculated. Correlations that make electrons heavier are left out."], "structure": {"cell": {"a": 2.934, "c": 11.325}, "sites": [["Cu", "1a", 0, 0, 0], ["Cu", "2g", 0, 0, 0.2526], ["Cu", "2h", 0.5, 0.5, 0.3748], ["Zn", "1b", 0, 0, 0.5], ["Zn", "2h", 0.5, 0.5, 0.1288]], "relaxed_in": "r²SCAN", "starting_structure": "a calculated one from the Alexandria database"}, "values": {"plasma_frequency_eV": 8.87, "rms_fermi_velocity_1e5_m_per_s": 12.0, "resistivity_times_mean_free_path_1e-16_ohm_m2": 7.64, "lowest_plasma_frequency_eV": 8.13, "highest_plasma_frequency_eV": 9.22, "resistivity_times_mean_free_path_along_best_axis_1e-16_ohm_m2": 7.09, "resistivity_times_mean_free_path_along_worst_axis_1e-16_ohm_m2": 9.07}, "ground_state": {"method": "r²SCAN", "program": "dft", "energy_above_hull_meV_per_atom": 15, "magnetic_order": "none"}, "notes_on_the_results": {"notes": ["The plasma frequency is 9.22 eV in the ab plane and 8.13 along c, with a root mean square of 8.87. On their own k-mesh, these sums have 0.26 states per eV and atom at the Fermi level.", "The resistivity times λ is 7.09 × 10⁻¹⁶ Ω m² in the ab plane and 9.07 along c, with a harmonic mean of 7.64."]}, "run_times": {"this_property": ["r²SCAN single point with band energies, 2 runs (8 atoms, 484 k-points): 20 s (bands at 84 k-points) and 28 s (bands at 198 k-points) on 4 vCPUs (Intel Xeon).", "r²SCAN single point with band energies, 9 runs (8 atoms, 484 k-points): from 6 s to 29 s (both of those: bands at 320 k-points) on 16 vCPUs, summing to 2.2 min.", "BoltzTraP2, band interpolation and Boltzmann transport, 4 runs (8 atoms, 6 bands): from 10 s (84 irreducible k-points) to 15 s (1,224 irreducible k-points) on 4 vCPUs (AMD EPYC), summing to 45 s.", "BoltzTraP2, band interpolation and Boltzmann transport (8 atoms, 6 bands, 3,366 irreducible k-points): 71 s on 32 vCPUs (AMD EPYC).", "Together these used 80 vCPU-minutes."]}}